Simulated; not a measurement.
{"formula": "PdRhIrO6", "space_group": "P-31c", "property": "plasma frequency and Fermi velocity", "method": {"name": "r²SCAN", "program": "The DFT code and BoltzTraP2 26.3.1", "known_error": "In our tests on 28 metals, its plasma frequencies missed the measured ones by 13% in the median and were mostly too high, most of all in the magnets Fe and FeSn, at 1.7 and 2.6 times the measured."}, "notes": ["BoltzTraP2 interpolated the bands from 2340 irreducible k-points. The sums over the Fermi surface are at 300 K, without spin–orbit coupling. The plasma frequency is Drude's, unscreened. All electrons are taken to have one mean free path λ, which isn't calculated. Correlations that make electrons heavier are left out.", "These are the figures of the magnetic order that is given, and can change much with that order.", "The remaining notes are on the crystal's structure and ground state.", "Without a U, r²SCAN can turn an insulating oxide or halide with moments into a metal.", "The magnetic orders were compared without spin–orbit coupling, which is strong on Rh and Ir, and can change which is lowest.", "r²SCAN can give a metal moments that are too large, or that the real one lacks, and can choose the wrong order."], "caution": "Some of these results are doubtful; see the notes after them.", "structure": {"cell": {"a": 5.067, "c": 8.633}, "sites": [["Pd", "2b", 0, 0, 0], ["Rh", "2c", "1/3", "2/3", 0.25], ["Ir", "2d", "2/3", "1/3", 0.25], ["O", "12i", 0.0036, 0.3563, 0.6248]], "relaxed_in": "r²SCAN", "starting_structure": "a calculated one from the Alexandria database"}, "values": {"plasma_frequency_eV": 1.35, "rms_fermi_velocity_1e5_m_per_s": 1.95, "resistivity_times_mean_free_path_1e-16_ohm_m2": 57.6, "lowest_plasma_frequency_eV": 1.26, "highest_plasma_frequency_eV": 1.52, "resistivity_times_mean_free_path_along_best_axis_1e-16_ohm_m2": 50.3, "resistivity_times_mean_free_path_along_worst_axis_1e-16_ohm_m2": 62.1, "spin_polarisation_of_current_percent": -97}, "ground_state": {"method": "r²SCAN", "program": "dft", "energy_above_hull_meV_per_atom": 110, "magnetic_order": "ferromagnetic"}, "notes_on_the_results": {"notes": ["The plasma frequency is 1.26 eV in the ab plane and 1.52 along c, with a root mean square of 1.35.", "The resistivity times λ is 62.1 × 10⁻¹⁶ Ω m² in the ab plane and 50.3 along c, with a harmonic mean of 57.6.", "The mean plasma frequency is 0.17 eV for the majority spin and 1.34 eV for the minority spin, which add in squares. In these sums the two spins have 0.01 and 0.19 states per eV and atom, with root-mean-square velocities of 1.45 and 1.96 × 10⁵ m/s. With one relaxation time, the current's spin polarisation is 97%, in favour of the minority spin.", "In this method it has few carriers, whose number rests on a slight overlap of the bands, so these figures are only rough.", "The remaining notes are on the crystal's structure and ground state.", "The Pd, Rh and Ir ions lie on a symmetry axis and, by a rough count from the net moment, may have their d level partly filled, and no run started from a Jahn–Teller distortion that alternates from ion to ion. So r²SCAN could have missed a gap that needs such a distortion, or an order of the orbitals or charges.", "Spin–orbit coupling takes the ground state's density of states at the Fermi level from 0.24 to 0.37 per eV per atom."]}, "run_times": {"this_property": ["r²SCAN single point with band energies, 14 runs (18 atoms, 600 k-points, spin-polarised): from 36 s (bands at 140 k-points) to 96 s (bands at 320 k-points) on 16 vCPUs (Intel Xeon), summing to 14 min.", "BoltzTraP2, band interpolation and Boltzmann transport, 5 runs (18 atoms, 16 bands): from 5 s (140 irreducible k-points) to 44 s (2,340 irreducible k-points) on 4 vCPUs (AMD EPYC), summing to 72 s.", "Together these used 3.8 vCPU-hours."]}}